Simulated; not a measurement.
{"formula": "LiTlCl4", "space_group": "P-42c", "property": "spin–orbit splittings at the band edges", "method": {"name": "r²SCAN with spin–orbit coupling", "program": "dft", "known_error": "In our tests on 11 semiconductors with no atom heavier than tellurium, r²SCAN's split-off energies were typically 5% under the measured ones (in Carrier and Wei, arXiv:cond-mat/0403409), while its gaps are usually too narrow, and its spin splittings have had only one test against measurement (Sakano et al., arXiv:1205.3005)."}, "notes": ["The bands, and so the gap, were made self-consistent with spin–orbit coupling, with no atom moved.", "The remaining notes are on the crystal's structure and ground state.", "The gap of a halide in r²SCAN+rVV10 is typically 25 to 35% too narrow, by our tests."], "structure": {"cell": {"a": 5.341, "c": 11.151}, "sites": [["Li", "2e", 0, 0, 0], ["Tl", "2b", 0.5, 0, 0.25], ["Cl", "8n", 0.2667, 0.2412, 0.6205]], "relaxed_in": "r²SCAN+rVV10", "starting_structure": "a calculated one from the Alexandria database"}, "values": {"r²SCAN_gap_without_the_coupling_eV": 2.71, "r²SCAN_gap_with_the_coupling_eV": 2.7, "valence_top_at": "Γ", "conduction_bottom_at": "Γ", "valence_spin_splitting_meV": 0, "valence_spin_splitting_coefficient_α_eV_Å": "under 0.05", "conduction_spin_splitting_meV": 0, "conduction_spin_splitting_coefficient_α_eV_Å": "under 0.05"}, "ground_state": {"method": "r²SCAN+rVV10", "program": "dft", "energy_above_hull_meV_per_atom": 51, "magnetic_order": "none"}, "notes_on_the_results": {"notes": ["Without the coupling, the valence edge at Γ has three levels within 49 meV. With it, the second pair of levels there lies 24 meV lower than the first, and the third 104 meV lower. The closest fit to one threefold level has a split-off energy of 80 meV. That doesn't count as a value, since without the coupling another level lies 396 meV lower, and the coupling here may be strong enough to mingle the two.", "Without the coupling, the conduction edge isn't a threefold level that lies clear of the other bands, so it gets no split-off energy.", "Spins at the valence edge: the band's two branches lie within 1 meV of each other. Near Γ they have no splitting that is linear in k, or one with a coefficient under 0.05 eV Å. The fit gives about 0.014, which is too small to be resolved here.", "Spins at the conduction edge: the band's two branches lie within 1 meV of each other. Near Γ they have no splitting that is linear in k, or one with a coefficient under 0.05 eV Å. The fit gives about 0.012, which is too small to be resolved here.", "The remaining notes are on the crystal's structure and ground state.", "Another structure of this formula, one from Alexandria in space group C2/m, lies 50 meV per atom below the crystal."]}, "run_times": {"this_property": ["r²SCAN single point, 2 runs (12 atoms): 10 s (32 k-points) and 18 s (128 k-points) on 4 vCPUs (Intel Xeon).", "r²SCAN single point with band energies, 2 runs (12 atoms, 32 k-points): 9 s (bands at 3 k-points) and 28 s (bands at 43 k-points) on 4 vCPUs (Intel Xeon).", "r²SCAN+SOC single point with band energies (12 atoms, 32 k-points, with a search for the band edges over many further k-points): 68 s on 16 vCPUs (Intel Xeon).", "Together these used 22 vCPU-minutes."]}}